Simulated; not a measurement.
{"material": "amorphous Si₉₁Mg₉ oxynitride with 82% N", "family": "silicate glasses and oxynitrides", "design": {"base": "Si", "second": "Mg", "second_percent": 9, "third": null, "third_percent": 0, "fourth": null, "fourth_percent": 0, "nitrogen": 82}, "nominal_atomic_percent": {"Mg": 3.82, "N": 47.17, "O": 10.36, "Si": 38.65}, "method": "One cell of this glass, which learned potentials quenched from the melt and DFT then relaxed. One cell's values scatter about the glass's. Springs kept the hot anions from pairing. So fast a quench leaves more disorder than a real glass has, and the composition may really crystallise or unmix. VASP then calculated the cells in r²SCAN+rVV10 at one k-point, without spin. A cell counts as relaxed if no force is over 0.15 eV/Å. A learned potential proposes how the ions follow a strain or a field, and directions in which it slides are pinned. That can leave one cell's modulus a fifth too high. The moduli are Voigt's averages, an upper bound. Neighbours are counted within 1.32 times the cation's usual distance to its three nearest anions, and their means are over the cations. The mean bond length averages each kind of bond's median. The formation energy is from the elements' crystals and molecules, whose runs had their own cutoff and k-meshes, with no correction. The electrons' responses are plain r²SCAN's. The spectrum is of independent electrons on a finer mesh, with the empty bands raised by HSE06's shift. Tauc's line is fitted where α is 30,000 to 200,000 per cm, and no gap is given where it ends well below the cells' lowest transitions. The index is at 633 nm, from ε∞ in a finite field, with that spectrum's dispersion.", "check_against_measurements": {"summary": "Against measurements on dense films and bulk glasses of oxides and oxynitrides, this method's mean error, and its root-mean-square error in a change, were: density 1% low and 5% (45 cases); Young's modulus 18% low and 21% (29 cases); index 1% high and 3% (34 cases); dielectric constant κ 3% low and 37% (76 cases); Tauc gap 13% low and 23% (31 cases, and 1 with no value). Over amorphous materials of all sorts, they were 1% high and 2% for 50 bond lengths, and 1% high and 13% for 53 coordination numbers. No formation energy or thermal conductivity was compared.", "properties": {"density": {"bar": "met", "least_change_taken_as_resolved": "12%"}, "Young's modulus": {"bar": "missed, with an error in a change of 21% (23% among films), against a bar of 11% and 64% for predicting no change", "least_change_taken_as_resolved": "26%"}, "refractive index": {"bar": "missed, with an error in a change of 4.1% among films, against a bar of 3.5% and 19% for predicting no change", "least_change_taken_as_resolved": "7%"}, "dielectric constant κ": {"bar": "missed, with an error in a change of 37% (45% among films), against a bar of 15% and 90% for predicting no change", "least_change_taken_as_resolved": "45%"}, "Tauc gap": {"bar": "missed, with an error in a change of 23%, against a bar of 9% and 39% for predicting no change", "least_change_taken_as_resolved": "26%"}, "mean bond length": {"bar": "missed, with an error in a change of 2.7% among films, against a bar of 2% and 22% for predicting no change", "least_change_taken_as_resolved": "4%"}, "mean coordination number": {"bar": "missed, with an error in a change of 13% (15% among films), against a bar of 10% and 69% for predicting no change", "least_change_taken_as_resolved": "17%"}}}, "atoms_in_the_cell": {"Mg": 4, "N": 46, "O": 11, "Si": 38}, "density_g_per_cm3": 2.818, "youngs_modulus_gpa": 193.768, "mean_coordination": 4.0, "mean_bond_length_angstrom": 1.762, "formation_energy_ev_per_atom": -1.385, "bulk_modulus_gpa": 127.302, "shear_modulus_gpa": 77.737, "failures": [], "structure_from_the_learned_potential": {"cubic_cell_side_angstrom": 10.559, "positions_angstrom": {"Mg": [[8.181, 9.815, 4.625], [3.088, 4.752, 8.45], [1.208, 5.218, 0.829], [10.403, 0.882, 10.454]], "N": [[6.446, 1.731, 2.209], [10.302, 4.303, 2.018], [3.816, 6.328, 9.504], [6.128, 5.823, 5.275], [9.808, 7.628, 8.534], [9.679, 3.595, 4.939], [10.103, 2.909, 10.123], [5.441, 4.329, 2.776], [10.351, 9.574, 0.804], [3.282, 6.528, 4.72], [6.916, 3.539, 8.868], [8.47, 1.296, 4.176], [0.483, 7.029, 0.118], [7.199, 9.057, 7.885], [5.816, 0.892, 8.741], [1.034, 5.139, 8.995], [8.147, 7.761, 0.556], [2.072, 0.448, 2.471], [7.737, 4.001, 3.596], [4.808, 10.12, 6.468], [3.691, 2.382, 2.46], [1.415, 8.085, 2.743], [0.803, 7.925, 5.399], [9.434, 1.581, 1.903], [2.495, 9.098, 0.485], [9.304, 9.6, 6.364], [8.697, 6.962, 5.985], [7.792, 3.606, 0.935], [8.856, 5.378, 9.765], [2.834, 9.306, 4.466], [4.395, 0.141, 0.939], [5.089, 7.746, 1.064], [7.099, 6.702, 3.071], [3.669, 4.817, 6.524], [3.011, 1.33, 5.069], [4.319, 9.168, 9.096], [9.518, 3.745, 7.601], [0.133, 10.295, 4.107], [4.802, 7.455, 7.066], [3.151, 1.152, 7.902], [6.633, 8.619, 5.171], [4.108, 3.115, 9.526], [0.868, 5.266, 5.882], [7.893, 9.799, 2.391], [6.25, 5.682, 0.394], [1.895, 1.332, 10.445]], "O": [[2.097, 7.665, 8.145], [1.236, 10.506, 6.628], [8.103, 10.373, 10.207], [2.702, 4.179, 3.872], [3.404, 5.163, 1.363], [1.248, 2.68, 6.649], [0.867, 2.295, 3.706], [9.862, 6.114, 3.867], [8.326, 1.254, 8.126], [4.971, 0.213, 3.702], [7.361, 2.807, 6.252]], "Si": [[3.992, 10.439, 4.963], [5.906, 8.775, 6.661], [4.566, 6.17, 5.956], [6.765, 3.376, 2.221], [4.442, 0.004, 8.061], [5.586, 2.535, 9.04], [4.237, 9.062, 0.322], [2.966, 1.899, 9.39], [10.114, 4.269, 9.136], [9.29, 7.0, 10.095], [2.417, 1.806, 3.503], [4.878, 1.058, 2.306], [4.582, 6.17, 0.387], [0.246, 9.568, 5.718], [8.672, 9.375, 0.946], [10.172, 1.258, 3.493], [6.755, 7.111, 1.382], [2.623, 0.204, 0.91], [9.578, 4.575, 3.489], [7.907, 0.884, 2.503], [3.757, 7.639, 8.447], [7.391, 4.638, 10.214], [2.518, 5.09, 5.304], [8.09, 2.823, 7.733], [1.549, 9.699, 3.339], [9.479, 3.15, 1.095], [2.104, 1.3, 6.517], [0.081, 3.796, 6.309], [7.28, 7.136, 4.894], [7.4, 0.02, 8.732], [8.18, 2.831, 4.865], [2.217, 7.747, 4.344], [6.443, 5.272, 3.727], [10.301, 6.593, 5.379], [0.866, 6.904, 8.901], [3.785, 4.078, 2.611], [1.003, 8.41, 1.051], [8.77, 8.3, 7.252]]}}, "structure_relaxed_by_dft": {"cubic_cell_side_angstrom": 10.536, "positions_angstrom": {"Mg": [[8.168, 9.799, 4.624], [3.068, 4.755, 8.445], [1.206, 5.186, 0.796], [10.365, 0.87, 10.436]], "N": [[6.433, 1.726, 2.182], [10.291, 4.29, 1.999], [3.793, 6.326, 9.498], [6.113, 5.805, 5.254], [9.797, 7.631, 8.521], [9.658, 3.567, 4.915], [10.089, 2.9, 10.087], [5.425, 4.315, 2.765], [10.331, 9.546, 0.83], [3.277, 6.489, 4.717], [6.885, 3.556, 8.83], [8.434, 1.28, 4.168], [0.488, 7.008, 0.112], [7.186, 9.042, 7.874], [5.797, 0.896, 8.75], [1.031, 5.126, 8.954], [8.131, 7.743, 0.55], [2.079, 0.452, 2.477], [7.725, 3.99, 3.566], [4.804, 10.105, 6.466], [3.689, 2.372, 2.446], [1.427, 8.056, 2.745], [0.8, 7.904, 5.399], [9.41, 1.581, 1.907], [2.485, 9.074, 0.49], [9.285, 9.593, 6.363], [8.671, 6.958, 5.978], [7.776, 3.59, 0.906], [8.838, 5.37, 9.726], [2.847, 9.277, 4.46], [4.38, 0.144, 0.926], [5.079, 7.734, 1.076], [7.094, 6.684, 3.068], [3.667, 4.783, 6.527], [3.028, 1.335, 5.066], [4.314, 9.143, 9.08], [9.479, 3.741, 7.566], [0.127, 10.267, 4.102], [4.802, 7.427, 7.052], [3.151, 1.168, 7.895], [6.611, 8.612, 5.154], [4.087, 3.124, 9.529], [0.861, 5.247, 5.866], [7.86, 9.765, 2.384], [6.234, 5.674, 0.393], [1.87, 1.326, 10.424]], "O": [[2.102, 7.646, 8.115], [1.25, 10.485, 6.604], [8.107, 10.364, 10.186], [2.699, 4.14, 3.876], [3.389, 5.158, 1.364], [1.248, 2.676, 6.655], [0.87, 2.288, 3.712], [9.844, 6.098, 3.86], [8.286, 1.266, 8.09], [4.976, 0.211, 3.691], [7.308, 2.816, 6.211]], "Si": [[3.998, 10.413, 4.957], [5.897, 8.756, 6.652], [4.565, 6.133, 5.954], [6.749, 3.37, 2.189], [4.431, 0.008, 8.065], [5.56, 2.544, 9.027], [4.221, 9.043, 0.324], [2.935, 1.918, 9.379], [10.088, 4.258, 9.1], [9.275, 6.983, 10.071], [2.422, 1.813, 3.505], [4.871, 1.05, 2.291], [4.573, 6.165, 0.392], [0.247, 9.547, 5.712], [8.654, 9.35, 0.95], [10.147, 1.254, 3.493], [6.744, 7.104, 1.387], [2.604, 0.209, 0.906], [9.57, 4.56, 3.471], [7.882, 0.874, 2.497], [3.756, 7.624, 8.425], [7.375, 4.638, 10.177], [2.511, 5.057, 5.311], [8.044, 2.836, 7.694], [1.553, 9.678, 3.335], [9.461, 3.138, 1.079], [2.12, 1.305, 6.511], [0.077, 3.779, 6.292], [7.254, 7.128, 4.878], [7.38, 0.03, 8.717], [8.152, 2.82, 4.838], [2.223, 7.721, 4.346], [6.431, 5.252, 3.71], [10.275, 6.577, 5.375], [0.87, 6.89, 8.875], [3.771, 4.064, 2.603], [1.005, 8.377, 1.059], [8.751, 8.29, 7.245]]}}, "run_times": ["melt and quench on the learned potential PET-MAD-S 1.6 (with VASP's single points, to correct its pressure), 5 runs (99 to 101 atoms): 6,084 to 7,688 s each on 4 vCPUs (AMD EPYC).", "r²SCAN+rVV10 relaxation in VASP, 6 runs (97 to 101 atoms): 164 to 398 s each on 16 vCPUs (AMD EPYC, Intel Xeon).", "r²SCAN response to a field in VASP, 4 runs (97 to 101 atoms): 509 to 838 s each on 16 vCPUs (AMD EPYC, Intel Xeon).", "r²SCAN+rVV10 force constants in VASP, 4 runs (97 to 101 atoms): 297 to 389 s each on 16 vCPUs (AMD EPYC, Intel Xeon).", "r²SCAN+rVV10 elastic constants in VASP, 6 runs (97 to 101 atoms): 520 to 752 s each on 16 vCPUs (AMD EPYC, Intel Xeon).", "HSE06 levels in VASP, 4 runs (97 to 101 atoms): 86 to 117 s each on 16 vCPUs (AMD EPYC, Intel Xeon).", "r²SCAN optical spectrum in VASP, 4 runs (97 to 101 atoms): 307 to 663 s each on 16 vCPUs (AMD EPYC, Intel Xeon).", "melt and quench on the learned potential PET-MAD-S 1.6 (97 atoms): 3,723 s on 4 vCPUs (AMD EPYC)."]}